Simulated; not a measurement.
{"formula": "As2Te3", "space_group": "C2/m", "property": "relaxed structure and ground state", "method": {"name": "MS2", "program": "VASP 6.6.1", "in_general": "The crystal is relaxed with density functional theory in VASP, a plane-wave PAW code, using MS2, a meta-GGA functional, with spin. DFT starts from a learned potential's guess (PET-MAD or PET-OMat) where that lies near the starting structure, and from the starting structure too where the guess goes far. A few collinear magnetic orders are tried wherever a moment survives, and the relaxation keeps the starting symmetry unless such an order lowers it. All this is at 0 K, for perfectly ordered crystals, without zero-point energy, spin–orbit coupling, a Hubbard U or long-range dispersion forces. VASP gives the energies, forces and stresses, and our own optimiser moves the atoms and the cell, with the stress corrected for the finite cutoff. In our tests, runs on one structure settled in states up to 0.17 eV per atom apart, and volumes were up to 8% too small.", "caveats": ["Spin–orbit coupling, which is left out, may narrow or close this gap. In our tests on 257 tellurides, pooled over methods from PBE and r²SCAN to hybrids and G₀W₀, it took 0.2 eV off the gap in the median, and up to 0.6."]}, "structure": {"cell": {"a": 14.425, "b": 4.005, "c": 9.765, "beta": 95.36}, "sites": [["As", "4i", 0.116, 0, 0.443], ["As", "4i", 0.2971, 0, 0.8584], ["Te", "4i", 0.1269, 0, 0.9639], ["Te", "4i", 0.2785, 0, 0.3392], ["Te", "4i", 0.467, 0, 0.7146]], "relaxed_in": "MS2", "starting_structure": "a measured one from the Crystallography Open Database", "before_relaxation": {"space_group": "C2/m", "cell": {"a": 14.337, "b": 4.015, "c": 9.887, "beta": 95.06}, "sites": [["As", "4i", 0.1129, 0, 0.4404], ["As", "4i", 0.299, 0, 0.8592], ["Te", "4i", 0.1253, 0, 0.9637], ["Te", "4i", 0.278, 0, 0.3406], ["Te", "4i", 0.4711, 0, 0.7116]]}}, "values": {"volume_Å3_per_atom": 28.08, "density_g_per_cm3": 6.3, "formation_energy_eV_per_atom": -0.009, "band_gap_eV": 0.46, "least_direct_gap_eV": 0.55, "magnetic_order": "none"}, "measured": ["Measured at 300 K: a = 14.337 Å, b = 4.015 Å, c = 9.887 Å and β = 95.06° (Morin et al., Inorganic Chemistry 54, 9936, 2015; COD 9017478). The relaxed volume is 0.9% smaller. In the measured cell, the relaxed fractional coordinates put every atom within 0.07 Å of its measured place."], "notes_on_the_results": {"notes": ["Relaxed As₂Te₃: space group C2/m, 10 atoms in the primitive cell, 28.08 Å³ per atom, 6.30 g/cm³", "Neighbours: As1 has 3 Te (1 at 2.64 and 2 at 2.73 Å). As2 has 6 Te at 2.75 to 2.94 Å. Te1 has 3 As (1 at 2.75 and 2 at 2.81 Å). Te2 has 3 As (1 at 2.64 and 2 at 2.92 Å). Te3 has 3 As (2 at 2.73 and 1 at 2.94 Å).", "The strongest bonds, judged by their lengths, form chains, and the shortest contact between those is As–Te at 3.20 Å.", "DFT ends in this structure both from the starting structure and from a learned potential's guess.", "Formation energy: −0.009 eV per atom, from grey As (space group R-3m) and trigonal Te (space group P3_121).", "Magnetism: no moments survive from a start with parallel spins.", "Band gap (MS2): 0.46 eV, indirect, from a point near k = (0.98, 0.18, 0) to the zone-boundary point k = (1, 0, −0.5). The least direct gap is 0.55 eV, at a point near k = (0.03, 0, 0.31). Spin–orbit coupling, which is left out, may narrow or close this gap. In our tests on 257 tellurides, pooled over methods from PBE and r²SCAN to hybrids and G₀W₀, it took 0.2 eV off the gap in the median, and up to 0.6. Here k is in the reciprocal axes of the conventional cell."]}, "run_times": {"this_calculation": ["VASP, MS2 single point, 2 runs (10 atoms, 25 k-points, spin-polarised, light settings): 3.0 to 3.6 min each on 4 vCPUs (AMD EPYC).", "The learned potential PET-OMat, finite-difference Hessian to precondition DFT's relaxation, 5 runs (10 atoms): 7 to 10 s each on 4 vCPUs (AMD EPYC), summing to 42 s.", "VASP, MS2 relaxation, 5 runs (10 atoms): from 3.6 min (25 k-points, 6 steps) to 10 min (40 k-points, 8 steps) on 16 vCPUs, summing to 31 min.", "VASP, MS2 single point with band energies (10 atoms, 80 k-points, bands at 352 k-points): 18 min on 16 vCPUs (Intel Xeon).", "Together these used 14 vCPU-hours."]}}